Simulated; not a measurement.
{"series": "β-Hydride elimination from X in InCl2X, in the gas", "what_changes": "the ligand X", "about": "These values are gathered from the members' own records, and the series may have further members that aren't given here. A pair of members is compared in the methods that have both. The methods disagree on it if two put it in opposite orders, each by more than any stated margin, and it's otherwise too close to tell if one is within that margin. Signs are counted likewise. A percentage is null where the mean size is within the margin. Agreement between methods doesn't show that they're right.", "quantities": [{"quantity": "the reaction's enthalpy at 298 K, in kJ/mol", "methods_and_checks": ["Single points, in Gaussian bases, on PBE0-D3(BJ) structures, with shared vibrational and spin–orbit terms. CCSD(T) is in a triple-zeta basis, with MP2's correction to quadruple zeta. A member may never have been made. The check that follows covers only the members that are marked as within it. On 16 measured enthalpies of reductive elimination (of H2, CH4, SiH4 or a halogen, mostly from groups 13 and 14), ωB97M-V is off by a mean of 11 kJ/mol (3.7%), and passes the marks that were set beforehand."], "members": [{"member": "InEtCl2 (X = Et)", "ωB97M-V": 111.6, "PBE0-D3(BJ)": 127.3, "r²SCAN-D4": 119.5, "ωB97M(2)": 115.7, "CCSD(T)": 113.1}, {"member": "In(nPr)Cl2 (X = nPr, propyl)", "ωB97M-V": 105.2, "PBE0-D3(BJ)": 118.1, "r²SCAN-D4": 110.1, "ωB97M(2)": 109.7, "CCSD(T)": 108.6}, {"member": "In(iPr)Cl2 (X = iPr, isopropyl)", "ωB97M-V": 95.2, "PBE0-D3(BJ)": 109.2, "r²SCAN-D4": 101.8, "ωB97M(2)": 100.3, "CCSD(T)": 99.8}, {"member": "In(nBu)Cl2 (X = nBu, butyl)", "ωB97M-V": 108.4, "PBE0-D3(BJ)": 121.3, "r²SCAN-D4": 113.3, "ωB97M(2)": 113.1, "CCSD(T)": 112.1}, {"member": "In(iBu)Cl2 (X = iBu, isobutyl)", "ωB97M-V": 100.9, "PBE0-D3(BJ)": 111.2, "r²SCAN-D4": 102.8, "ωB97M(2)": 105.5, "CCSD(T)": 105.3}, {"member": "In(tBu)Cl2 (X = tBu, tert-butyl)", "ωB97M-V": 85.2, "PBE0-D3(BJ)": 97.5, "r²SCAN-D4": 91.1, "ωB97M(2)": 91.5, "CCSD(T)": 92.5}, {"member": "In(vinyl)Cl2 (X = vinyl, vinyl)", "ωB97M-V": 161.7, "PBE0-D3(BJ)": 181.7, "r²SCAN-D4": 172.8, "ωB97M(2)": 160.5, "CCSD(T)": 160.2}, {"member": "InCl2(NHMe) (X = NHMe, methylamido)", "ωB97M-V": 103.4, "PBE0-D3(BJ)": 116.1, "r²SCAN-D4": 111.3, "ωB97M(2)": 109.1, "CCSD(T)": 105.2}, {"member": "InCl2(NHEt) (X = NHEt, ethylamido)", "ωB97M-V": 86.4, "PBE0-D3(BJ)": 97.3, "r²SCAN-D4": 92.1, "ωB97M(2)": 93.2, "CCSD(T)": 92.2}, {"member": "InCl2(NHiPr) (X = NHiPr, isopropylamido)", "ωB97M-V": 78.4, "PBE0-D3(BJ)": 86.8, "r²SCAN-D4": 81.8, "ωB97M(2)": 85.6, "CCSD(T)": 85.8}, {"member": "InCl2(NMe2) (X = NMe2, dimethylamido)", "ωB97M-V": 90.6, "PBE0-D3(BJ)": 101.5, "r²SCAN-D4": 95.9, "ωB97M(2)": 97.4, "CCSD(T)": 94.4}, {"member": "InCl2(NEtMe) (X = NEtMe, ethylmethylamido)", "ωB97M-V": 74.4, "PBE0-D3(BJ)": 82.2, "r²SCAN-D4": 76.8, "ωB97M(2)": 81.1, "CCSD(T)": 79.9}, {"member": "InCl2(NEt2) (X = NEt2, diethylamido)", "ωB97M-V": 73.9, "PBE0-D3(BJ)": 82.0, "r²SCAN-D4": 76.6, "ωB97M(2)": 80.6, "CCSD(T)": 80.4}, {"member": "InCl2(NiPr2) (X = NiPr2, diisopropylamido)", "ωB97M-V": 73.9, "PBE0-D3(BJ)": 79.6, "r²SCAN-D4": 72.8, "ωB97M(2)": 80.5, "CCSD(T)": 81.1}, {"member": "InCl2(OMe) (X = OMe, methoxo)", "ωB97M-V": 89.0, "PBE0-D3(BJ)": 98.5, "r²SCAN-D4": 100.8, "ωB97M(2)": 93.8, "CCSD(T)": 92.0}, {"member": "InCl2(OEt) (X = OEt, ethoxo)", "ωB97M-V": 69.1, "PBE0-D3(BJ)": 76.1, "r²SCAN-D4": 77.2, "ωB97M(2)": 75.3, "CCSD(T)": 76.1}, {"member": "InCl2(O2CH) (X = O2CH, formato)", "ωB97M-V": 69.5, "PBE0-D3(BJ)": 67.2, "r²SCAN-D4": 69.5, "ωB97M(2)": 70.9, "CCSD(T)": 72.0}], "agreement": {"margin": 4.0, "all methods": {"on_each_member's_sign": {"agree": 17, "disagree": 0}, "on_each_pair's_order": {"agree": 111, "disagree": 1, "too_close_to_tell": 24}}, "PBE0-D3(BJ) against ωB97M-V": {"on_each_member's_sign": {"agree": 17, "disagree": 0}, "on_each_pair's_order": {"agree": 120, "disagree": 0, "too_close_to_tell": 16}, "mean_difference": 10.4, "mean_absolute_difference_as_percent_of_the_mean_size": 11.5, "mean_absolute_difference_in_changes_between_members_as_percent_of_their_mean_size": 22.0}, "r²SCAN-D4 against ωB97M-V": {"on_each_member's_sign": {"agree": 17, "disagree": 0}, "on_each_pair's_order": {"agree": 114, "disagree": 1, "too_close_to_tell": 21}, "mean_difference": 5.26, "mean_absolute_difference_as_percent_of_the_mean_size": 5.8, "mean_absolute_difference_in_changes_between_members_as_percent_of_their_mean_size": 17.4}, "ωB97M(2) against ωB97M-V": {"on_each_member's_sign": {"agree": 17, "disagree": 0}, "on_each_pair's_order": {"agree": 121, "disagree": 0, "too_close_to_tell": 15}, "mean_difference": 5.12, "mean_absolute_difference_as_percent_of_the_mean_size": 5.7, "mean_absolute_difference_in_changes_between_members_as_percent_of_their_mean_size": 9.4}, "CCSD(T) against ωB97M-V": {"on_each_member's_sign": {"agree": 17, "disagree": 0}, "on_each_pair's_order": {"agree": 119, "disagree": 0, "too_close_to_tell": 17}, "mean_difference": 4.35, "mean_absolute_difference_as_percent_of_the_mean_size": 4.9, "mean_absolute_difference_in_changes_between_members_as_percent_of_their_mean_size": 12.0}}}, {"quantity": "the saddle point's enthalpy over the separate reactants at 298 K, in kJ/mol", "methods_and_checks": ["Single points, in Gaussian bases, on PBE0-D3(BJ) structures, with shared vibrational and spin–orbit terms. CCSD(T) is in a triple-zeta basis, with MP2's correction to quadruple zeta. A member may never have been made. The check that follows covers only the members that are marked as within it. A check on 9 measured activation energies (of β-hydride elimination from alkyls of B, Al and Ga, and of the decay of SiH4, Si2H6 and GeH4) missed its marks, as only 5 gave a saddle in PBE0. With ωB97M-V added for such saddles, 9 of the same cases give one, and ωB97M-V is off by a mean of 10 kJ/mol (6.3%), and most on Si2H6, whose saddle lies under its products. Its changes between like molecules are 83% off, and too few are clear for a verdict."], "members": [{"member": "InEtCl2 (X = Et)", "ωB97M-V": 204.3, "PBE0-D3(BJ)": 204.5, "r²SCAN-D4": 195.8, "ωB97M(2)": 206.5, "CCSD(T)": 208.1}, {"member": "In(nPr)Cl2 (X = nPr, propyl)", "ωB97M-V": 187.7, "PBE0-D3(BJ)": 187.3, "r²SCAN-D4": 177.9, "ωB97M(2)": 189.6, "CCSD(T)": 192.4}, {"member": "In(iPr)Cl2 (X = iPr, isopropyl)", "ωB97M-V": 203.9, "PBE0-D3(BJ)": 203.6, "r²SCAN-D4": 196.2, "ωB97M(2)": 206.4, "CCSD(T)": 208.3}, {"member": "In(nBu)Cl2 (X = nBu, butyl)", "ωB97M-V": 185.5, "PBE0-D3(BJ)": 185.3, "r²SCAN-D4": 176.4, "ωB97M(2)": 187.6, "CCSD(T)": 190.6}, {"member": "In(tBu)Cl2 (X = tBu, tert-butyl)", "ωB97M-V": 208.0, "PBE0-D3(BJ)": 206.9, "r²SCAN-D4": 201.3, "ωB97M(2)": 211.0, "CCSD(T)": 212.9}, {"member": "In(vinyl)Cl2 (X = vinyl, vinyl)", "ωB97M-V": 254.3, "PBE0-D3(BJ)": 259.5, "r²SCAN-D4": 248.1, "ωB97M(2)": 256.4, "CCSD(T)": 259.0}, {"member": "InCl2(NHMe) (X = NHMe, methylamido)", "ωB97M-V": 164.0, "PBE0-D3(BJ)": 162.0, "r²SCAN-D4": 151.0, "ωB97M(2)": 166.6, "CCSD(T)": 166.2}, {"member": "InCl2(NHEt) (X = NHEt, ethylamido)", "ωB97M-V": 145.3, "PBE0-D3(BJ)": 142.7, "r²SCAN-D4": 132.1, "ωB97M(2)": 148.1, "CCSD(T)": 149.5}, {"member": "InCl2(NHiPr) (X = NHiPr, isopropylamido)", "ωB97M-V": 131.9, "PBE0-D3(BJ)": 130.1, "r²SCAN-D4": 119.6, "ωB97M(2)": 134.3, "CCSD(T)": 136.3}, {"member": "InCl2(NMe2) (X = NMe2, dimethylamido)", "ωB97M-V": 162.1, "PBE0-D3(BJ)": 159.9, "r²SCAN-D4": 148.6, "ωB97M(2)": 164.8, "CCSD(T)": 163.9}, {"member": "InCl2(NEtMe) (X = NEtMe, ethylmethylamido)", "ωB97M-V": 146.2, "PBE0-D3(BJ)": 144.2, "r²SCAN-D4": 133.8, "ωB97M(2)": 148.3, "CCSD(T)": 148.3}, {"member": "InCl2(NEt2) (X = NEt2, diethylamido)", "ωB97M-V": 140.4, "PBE0-D3(BJ)": 139.1, "r²SCAN-D4": 128.7, "ωB97M(2)": 142.5, "CCSD(T)": 143.3}, {"member": "InCl2(NiPr2) (X = NiPr2, diisopropylamido)", "ωB97M-V": 136.6, "PBE0-D3(BJ)": 133.8, "r²SCAN-D4": 123.1, "ωB97M(2)": 137.7, "CCSD(T)": 138.9}, {"member": "InCl2(OMe) (X = OMe, methoxo)", "ωB97M-V": 135.3, "PBE0-D3(BJ)": 134.0, "r²SCAN-D4": 126.7, "ωB97M(2)": 139.4, "CCSD(T)": 140.0}, {"member": "InCl2(OEt) (X = OEt, ethoxo)", "ωB97M-V": 116.4, "PBE0-D3(BJ)": 114.1, "r²SCAN-D4": 106.4, "ωB97M(2)": 120.4, "CCSD(T)": 122.2}, {"member": "InCl2(O2CH) (X = O2CH, formato)", "ωB97M-V": 161.7, "PBE0-D3(BJ)": 147.7, "r²SCAN-D4": 140.3, "ωB97M(2)": 163.8, "CCSD(T)": 165.0}], "agreement": {"margin": 4.0, "all methods": {"on_each_member's_sign": {"agree": 16, "disagree": 0}, "on_each_pair's_order": {"agree": 105, "disagree": 0, "too_close_to_tell": 15}}, "PBE0-D3(BJ) against ωB97M-V": {"on_each_member's_sign": {"agree": 16, "disagree": 0}, "on_each_pair's_order": {"agree": 106, "disagree": 0, "too_close_to_tell": 14}, "mean_difference": -1.81, "mean_absolute_difference_as_percent_of_the_mean_size": 1.5, "mean_absolute_difference_in_changes_between_members_as_percent_of_their_mean_size": 7.8}, "r²SCAN-D4 against ωB97M-V": {"on_each_member's_sign": {"agree": 16, "disagree": 0}, "on_each_pair's_order": {"agree": 107, "disagree": 0, "too_close_to_tell": 13}, "mean_difference": -11.1, "mean_absolute_difference_as_percent_of_the_mean_size": 6.6, "mean_absolute_difference_in_changes_between_members_as_percent_of_their_mean_size": 9.6}, "ωB97M(2) against ωB97M-V": {"on_each_member's_sign": {"agree": 16, "disagree": 0}, "on_each_pair's_order": {"agree": 108, "disagree": 0, "too_close_to_tell": 12}, "mean_difference": 2.49, "mean_absolute_difference_as_percent_of_the_mean_size": 1.5, "mean_absolute_difference_in_changes_between_members_as_percent_of_their_mean_size": 1.9}, "CCSD(T) against ωB97M-V": {"on_each_member's_sign": {"agree": 16, "disagree": 0}, "on_each_pair's_order": {"agree": 108, "disagree": 0, "too_close_to_tell": 12}, "mean_difference": 3.83, "mean_absolute_difference_as_percent_of_the_mean_size": 2.3, "mean_absolute_difference_in_changes_between_members_as_percent_of_their_mean_size": 3.4}}}]}